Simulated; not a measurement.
{"formula": "Y6C2PTe3", "space_group": "C2/m", "property": "Bader charges", "method": {"name": "r²SCAN, with Bader's analysis of the density", "program": "our DFT code", "known_error": "In our tests on over 100 crystals, our DFT code's and VASP's mean charges of an element differed by 0.01 e in the median, and by about 0.3 e at most, in perchlorates, where our DFT code's match a calculation with all the electrons."}, "notes": ["A Bader charge is not an oxidation state: in a salt it's usually smaller, and in an alloy it also counts how the atoms share the space.", "Our own script averages the atoms' charges, and gives any maximum of the density on a bond between two like atoms of a non-metal or metalloid to those atoms.", "Electrons between the atoms, as in an electride, count as an atom's unless the density has a maximum there.", "The values leave out spin–orbit coupling."], "values": {"mean_charges_e": {"Y": 1.79, "C": -2.34, "P": -1.99, "Te": -1.36}, "mean_basin_volumes_Å3": {"Y": 15.5, "C": 23.2, "P": 30.6, "Te": 37.6}}, "structure": {"cell": {"a": 6.849, "b": 11.849, "c": 7.341, "beta": 108.14}, "sites": [["Y", "4i", 0.2918, 0, 0.8068], ["Y", "8j", 0.2434, 0.1784, 0.1967], ["C", "4g", 0, 0.3328, 0], ["P", "2a", 0, 0, 0], ["Te", "2d", 0, 0.5, 0.5], ["Te", "4h", 0, 0.1603, 0.5]], "relaxed_in": "r²SCAN", "starting_structure": "a calculated one from the Alexandria database"}, "ground_state": {"method": "r²SCAN", "program": "our DFT code", "energy_above_hull_meV_per_atom": 8, "magnetic_order": "none"}, "run_times": {"this_property": ["Our DFT code, r²SCAN single point with Bader charges (12 atoms, 360 k-points): 18 s on 16 vCPUs (AMD EPYC)."]}}